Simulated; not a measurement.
{"material": "Ir₂Si on AlGaN₂(0001)", "family": "contacts to nitride semiconductors", "design": {"semiconductor": "AlGaN2", "face": "(0001)", "contact": "Ir2Si"}, "name": "Ir₂Si on AlGaN₂(0001)", "semiconductor": "AlGaN2", "semiconductor_face": "(0001)", "contact": "Ir2Si", "contact_structure": "Co₂Si type", "contact_space_group": "Pnma", "spin": "none, so any magnetic order is left out", "terminating_element": null, "segregated_element": null, "method": "Periodic cells of alternating semiconductor and contact, each with two interfaces and its own orientation of the contact, which takes the strain. The learned potential PET-MAD chose each cell's endings and arrangement. Our DFT code then relaxed all but the semiconductor's middle in r²SCAN (PAW, 480 eV). A barrier joins r²SCAN's Fermi level to the bulk's HSE06 band edges through the electrostatic potential in that middle, with spin–orbit coupling in the valence edge. It is the named face's, and the interface energy is the mean of that face's and the opposite one's. The interface energy is against the bulk semiconductor and the strained contact, whose strain energy is the learned potential's, at the chemical potentials given, which are in the middle of any range that is left free, and against the pure element for any added atoms. That with no reservoir has each cell at the potentials that favour it least, of those that the two crystals allow with the difference between the two mixed elements held as given. A relaxation has settled once its forces are under 0.12 eV/Å and the next step promises under 0.03 eV, or once they are under 0.35 eV/Å and two steps have gained under 0.03 eV.", "check_against_measurements": {"summary": "This method failed its comparison with measurements on such contacts. Against published electron barriers of 13 contacts on GaN and AlN, it was 1.16 eV off (root mean square), though studies of n-type and p-type layers differ by more than that among themselves. Within one study, the difference between two contacts was 1.00 eV off, which is worse than the 0.42 eV of predicting none. AlGaN₂, BN, most compounds and interface energies are unchecked. That comparison came before the search was made to favour stoichiometric faces, and a rerun of most of its cases was still worse than predicting none. The calculated gaps of GaN and AlN are 3.15 and 5.61 eV, against a measured 3.43 (Liu et al., MRS Proceedings) and 6.02 (Physical Review B 82, 075208, 2010). So these values are this method's, and aren't known to be a real contact's.", "properties": {}}, "notes": ["across this face the ordered alloy is a stack of pure planes, and each face is tried with only three of its four endings, so which parent compound's layer the contact meets, and a surplus of up to a plane, needn't be a preference", "on this polar face the barrier is rough, as the potential's slope in the semiconductor's middle is followed in a straight line to the face", "every interface is clean and at 0 K; the search lets the outer 3 to 4 Å of each crystal mix, which for a reactive metal can take up most or all of the contact, as that may be only 11 Å thick", "the search is short and can miss the lowest arrangement, and the barriers have no image lowering or band bending", "the k-mesh is shifted to leave out the zone's centre, so states at a band's very edge aren't sampled; a negative barrier means that the Fermi level lies in the band, and its size is rough", "VASP supplied the band edges' small steps from the k-mesh to the true extrema, and the spin–orbit shift", "the two mixed elements' chemical potentials differ as the energies of formation of AlN and GaN do, or as nearly as the contact allows", "in choosing the cells, any more or less N than a stoichiometric face has was priced at whichever end of the semiconductor's range of chemical potentials favours it least", "AlGaN₂ is an ordered crystal, which stands for the alloy with equal parts", "the search could add or remove outer atoms, so the element that meets the contact needn't be the one that usually ends this face"], "electron_barrier_eV": 2.03, "hole_barrier_eV": 2.15, "hse06_band_gap_eV": 4.18, "interface_energy_J_per_m2": 1.46, "interface_energy_with_no_reservoir_J_per_m2": 1.95, "values_are": "means over the cells", "cells_without_a_result": 0, "barrier_standard_error_eV": 0.25, "barrier_standard_error_is": "from these cells' scatter", "chemical_potentials_against_the_elements_eV": {"Al": -2.6, "Ga": -0.65, "N": -0.65, "Ir": -0.37, "Si": -0.74}, "cells": [{"contact_face": "(100)", "contact_strains_percent": [4.4, -6.0], "area_angstrom2": 60.0, "formula": "Al28Ga35Ir41N63Si26", "electron_barrier_eV": 2.28, "hole_barrier_eV": 1.9, "interface_energy_J_per_m2": 1.33, "rough_electron_barrier_at_the_opposite_face_eV": 0.42, "k_mesh": [4, 4, 1], "largest_force_eV_per_angstrom": 0.073, "relaxation_settled": true, "thickest_mixed_layer_angstrom": 0.0, "contact_atoms": 67, "contact_atoms_over_3.6_angstrom_from_the_semiconductors": 48, "structure_from_the_learned_potential": {"lattice_angstrom": [[-1.573, 8.172, 0.0], [-6.291, -5.448, 0.0], [2.579, 2.145, 39.001]], "species": ["Si", "Si", "Ir", "Ir", "Ir", "Ir", "Ir", "Ir", "Ir", "Ir", "Ir", "Si", "Si", "Si", "Si", "Si", "Si", "N", "N", "N", "N", "N", "N", "N", "Ga", "Ga", "Ga", "Ga", "Ga", "Ga", "Ga", "N", "N", "N", "N", "N", "N", "N", "Al", "Al", "Al", "Al", "Al", "Al", "Al", "N", "N", "N", "N", "N", "N", "N", "Ga", "Ga", "Ga", "Ga", "Ga", "Ga", "Ga", "N", "N", "N", "N", "N", "N", "N", "Al", "Al", "Al", "Al", "Al", "Al", "Al", "N", "N", "N", "N", "N", "N", "N", "Ga", "Ga", "Ga", "Ga", "Ga", "Ga", "Ga", "N", "N", "N", "N", "N", "N", "N", "Al", "Al", "Al", "Al", "Al", "Al", "Al", "N", "N", "N", "N", "N", "N", "N", "Ga", "Ga", "Ga", "Ga", "Ga", "Ga", "Ga", "N", "N", "N", "N", "N", "N", "N", "Al", "Al", "Al", "Al", "Al", "Al", "Al", "N", "N", "N", "N", "N", "N", "N", "Ga", "Ga", "Ga", "Ga", "Ga", "Ga", "Ga", "Ir", "Si", "Si", "Si", "Si", "Ir", "Ir", "Ir", "Ir", "Ir", "Ir", "Ir", "Si", "Si", "Si", "Si", "Ir", "Ir", "Ir", "Ir", "Ir", "Ir", "Ir", "Ir", "Si", "Si", "Si", "Si", "Ir", "Ir", "Ir", "Ir", "Ir", "Ir", "Ir", "Ir", "Si", "Si", "Si", "Si", "Ir", "Ir", "Ir", "Ir", "Ir", "Ir", "Ir", "Ir", "Si", "Si"], "cartesian_positions_angstrom": [[-6.67, -0.202, -15.445], [-5.965, -4.354, -15.29], [-2.794, 4.804, -15.214], [-1.968, 0.674, -14.978], [-5.391, 4.142, -14.267], [-4.849, 0.523, -13.712], [-6.642, -1.811, -13.55], [-1.444, 6.426, -13.561], [-2.857, -1.609, -13.618], [-3.188, 2.762, -13.397], [-6.211, -4.652, -12.797], [-5.347, 2.556, -12.467], [-4.745, -2.677, -12.471], [-3.046, 5.074, -12.475], [-2.786, 0.371, -12.444], [-6.355, -0.066, -12.119], [-1.426, 2.399, -12.002], [-4.863, 2.688, -10.657], [-3.093, 0.074, -10.639], [-3.116, 5.358, -10.645], [-4.682, -2.675, -10.634], [-6.277, -5.394, -10.553], [-6.291, -0.025, -10.412], [-1.559, 2.703, -10.319], [-1.532, -0.906, -9.982], [-4.727, 4.516, -9.936], [-4.622, -0.896, -9.878], [-3.244, 1.834, -9.849], [-6.372, 1.843, -9.802], [-6.208, -3.657, -9.782], [-1.601, 4.532, -9.757], [-1.574, -0.918, -7.982], [-4.718, 4.531, -7.975], [-4.696, -0.91, -7.94], [-3.175, 1.822, -7.916], [-6.297, 1.811, -7.883], [-6.268, -3.625, -7.863], [-1.577, 4.546, -7.86], [-3.133, -0.003, -7.328], [-3.16, 5.459, -7.319], [-0.014, -0.009, -7.303], [-1.578, 2.717, -7.302], [-4.699, -2.722, -7.302], [-4.73, 2.731, -7.298], [-6.276, -0.005, -7.298], [-4.71, -2.72, -5.434], [-6.284, -0.003, -5.431], [-3.142, 0.001, -5.452], [-4.722, 2.731, -5.432], [-0.009, -0.005, -5.433], [-1.578, 2.721, -5.433], [-3.154, 5.453, -5.445], [-6.29, -3.632, -4.752], [-1.576, 4.541, -4.754], [-4.711, -0.906, -4.746], [-6.294, 1.816, -4.748], [-1.578, -0.908, -4.745], [-3.148, 1.815, -4.749], [-4.717, 4.543, -4.741], [-6.291, -3.632, -2.798], [-1.573, 4.54, -2.798], [-4.718, -0.908, -2.798], [-6.291, 1.816, -2.798], [-1.573, -0.908, -2.798], [-3.145, 1.816, -2.798], [-4.718, 4.54, -2.798], [-4.718, -2.724, -2.226], [-6.291, 0.0, -2.226], [-3.145, 0.0, -2.226], [-4.718, 2.724, -2.226], [0.0, 0.0, -2.226], [-1.573, 2.724, -2.226], [-3.145, 5.448, -2.226], [-4.718, -2.724, -0.334], [-6.291, 0.0, -0.334], [-3.145, 0.0, -0.334], [-4.718, 2.724, -0.334], [0.0, 0.0, -0.334], [-1.573, 2.724, -0.334], [-3.145, 5.448, -0.334], [-6.291, -3.632, 0.334], [-1.573, 4.54, 0.334], [-4.718, -0.908, 0.334], [-6.291, 1.816, 0.334], [-1.573, -0.908, 0.334], [-3.145, 1.816, 0.334], [-4.718, 4.54, 0.334], [-6.291, -3.632, 2.3], [-1.573, 4.54, 2.3], [-4.718, -0.908, 2.3], [-6.291, 1.816, 2.3], [-1.573, -0.908, 2.3], [-3.145, 1.816, 2.3], [-4.718, 4.54, 2.3], [-4.718, -2.724, 2.872], [-6.291, 0.0, 2.872], [-3.145, 0.0, 2.872], [-4.718, 2.724, 2.872], [0.0, 0.0, 2.872], [-1.573, 2.724, 2.872], [-3.145, 5.448, 2.872], [-4.718, -2.716, 4.769], [-6.286, 0.001, 4.77], [-3.15, 0.002, 4.763], [-4.722, 2.717, 4.768], [-0.0, 0.001, 4.764], [-1.578, 2.72, 4.775], [-3.143, 5.46, 4.77], [-6.286, -3.635, 5.423], [-1.57, 4.543, 5.418], [-4.712, -0.9, 5.438], [-6.299, 1.816, 5.434], [-1.578, -0.888, 5.432], [-3.153, 1.808, 5.436], [-4.715, 4.536, 5.407], [-4.707, 4.528, 7.364], [-1.571, 4.542, 7.386], [-1.584, -0.868, 7.398], [-3.157, 1.801, 7.415], [-6.307, 1.81, 7.406], [-6.275, -3.637, 7.391], [-4.705, -0.9, 7.416], [-3.152, 5.484, 7.9], [-1.569, 2.711, 7.911], [-6.288, -0.004, 7.97], [-4.691, -2.728, 7.925], [-4.736, 2.717, 7.951], [-3.148, -0.0, 8.045], [-0.004, 0.001, 8.002], [-3.166, 5.558, 9.76], [-1.558, 2.694, 9.797], [-6.305, -0.034, 9.881], [-4.754, 2.704, 9.854], [-4.633, -2.743, 9.812], [-0.001, 0.014, 9.918], [-3.181, 0.018, 10.031], [-4.765, -0.984, 10.613], [-1.688, 4.524, 10.375], [-4.618, 4.519, 10.493], [-6.235, -3.557, 10.48], [-3.144, 1.896, 10.514], [-6.297, 1.781, 10.641], [-1.567, -0.886, 10.738], [-3.032, 4.218, 12.645], [-7.014, -0.64, 12.649], [-6.11, -4.751, 12.763], [-3.237, -2.316, 13.074], [-4.034, 2.077, 13.167], [-5.535, -2.462, 12.94], [-6.406, 1.514, 13.247], [-2.928, 7.146, 13.316], [-4.198, -0.138, 14.009], [-5.214, 3.864, 14.301], [-6.98, -0.76, 14.948], [-6.211, -4.852, 15.087], [-3.001, 4.279, 15.248], [-2.242, 0.285, 15.24], [-6.194, 1.491, 15.719], [-5.42, -2.535, 15.491], [-3.832, 2.015, 15.899], [-3.041, -2.052, 15.804], [-1.249, 2.51, 16.638], [-2.059, 6.5, 16.639], [-5.846, 3.768, 16.951], [-5.051, -0.374, 16.91], [-3.229, 4.181, 17.681], [-2.431, 0.134, 17.634], [-0.884, 4.674, 17.886], [-0.115, 0.594, 17.898], [-4.043, 1.914, 18.339], [-3.272, -2.145, 18.239], [-6.362, 1.53, 18.59], [-5.569, -2.581, 18.619], [-1.906, 2.331, 19.298], [-2.733, 6.429, 19.282], [-5.187, 3.866, 19.607], [-4.377, -0.262, 19.602], [-7.02, -0.726, 20.306], [-6.25, -4.856, 20.339], [-3.044, 4.254, 20.594], [-2.274, 0.16, 20.692], [-6.226, 1.508, 21.063], [-5.439, -2.548, 21.032], [-3.882, 1.98, 21.187], [-3.097, -2.121, 21.262], [-1.275, 2.486, 21.982], [-2.107, 6.529, 21.949], [-5.818, 3.739, 22.267], [-5.025, -0.39, 22.292], [-3.267, 4.188, 23.005], [-2.446, 0.076, 23.134], [-0.887, 4.611, 23.214], [-0.12, 0.63, 23.031]]}, "structure_relaxed_in_r2scan": {"lattice_angstrom": [[-1.573, 8.172, 0.0], [-6.291, -5.448, 0.0], [2.706, 2.162, 39.041]], "species": ["Si", "Si", "Ir", "Ir", "Ir", "Ir", "Ir", "Ir", "Ir", "Ir", "Ir", "Si", "Si", "Si", "Si", "Si", "Si", "N", "N", "N", "N", "N", "N", "N", "Ga", "Ga", "Ga", "Ga", "Ga", "Ga", "Ga", "N", "N", "N", "N", "N", "N", "N", "Al", "Al", "Al", "Al", "Al", "Al", "Al", "N", "N", "N", "N", "N", "N", "N", "Ga", "Ga", "Ga", "Ga", "Ga", "Ga", "Ga", "N", "N", "N", "N", "N", "N", "N", "Al", "Al", "Al", "Al", "Al", "Al", "Al", "N", "N", "N", "N", "N", "N", "N", "Ga", "Ga", "Ga", "Ga", "Ga", "Ga", "Ga", "N", "N", "N", "N", "N", "N", "N", "Al", "Al", "Al", "Al", "Al", "Al", "Al", "N", "N", "N", "N", "N", "N", "N", "Ga", "Ga", "Ga", "Ga", "Ga", "Ga", "Ga", "N", "N", "N", "N", "N", "N", "N", "Al", "Al", "Al", "Al", "Al", "Al", "Al", "N", "N", "N", "N", "N", "N", "N", "Ga", "Ga", "Ga", "Ga", "Ga", "Ga", "Ga", "Ir", "Si", "Si", "Si", "Si", "Ir", "Ir", "Ir", "Ir", "Ir", "Ir", "Ir", "Si", "Si", "Si", "Si", "Ir", "Ir", "Ir", "Ir", "Ir", "Ir", "Ir", "Ir", "Si", "Si", "Si", "Si", "Ir", "Ir", "Ir", "Ir", "Ir", "Ir", "Ir", "Ir", "Si", "Si", "Si", "Si", "Ir", "Ir", "Ir", "Ir", "Ir", "Ir", "Ir", "Ir", "Si", "Si"], "cartesian_positions_angstrom": [[-6.736, -0.239, -15.402], [-6.064, -4.406, -15.316], [-2.826, 4.757, -15.222], [-2.057, 0.634, -14.908], [-5.496, 4.137, -14.338], [-4.945, 0.635, -13.772], [-6.444, -1.883, -13.51], [-1.527, 6.449, -13.551], [-2.851, -1.643, -13.541], [-3.204, 2.77, -13.355], [-6.123, -4.662, -12.688], [-5.309, 2.628, -12.441], [-4.643, -2.732, -12.386], [-3.056, 5.04, -12.461], [-2.909, 0.397, -12.476], [-6.403, -0.068, -12.173], [-1.418, 2.412, -12.044], [-4.862, 2.692, -10.591], [-3.112, 0.09, -10.627], [-3.112, 5.351, -10.604], [-4.658, -2.679, -10.543], [-6.292, -5.404, -10.503], [-6.294, -0.017, -10.435], [-1.543, 2.7, -10.323], [-1.554, -0.914, -10.009], [-4.708, 4.509, -9.891], [-4.634, -0.876, -9.887], [-3.228, 1.847, -9.862], [-6.378, 1.834, -9.806], [-6.21, -3.657, -9.787], [-1.583, 4.526, -9.773], [-1.582, -0.916, -7.97], [-4.715, 4.528, -7.928], [-4.703, -0.904, -7.926], [-3.171, 1.823, -7.904], [-6.302, 1.81, -7.868], [-6.267, -3.626, -7.845], [-1.574, 4.547, -7.856], [-3.134, -0.001, -7.335], [-3.155, 5.462, -7.322], [-0.019, -0.01, -7.314], [-1.576, 2.718, -7.311], [-4.7, -2.718, -7.306], [-4.73, 2.724, -7.299], [-6.278, -0.002, -7.301], [-4.709, -2.719, -5.423], [-6.284, -0.006, -5.42], [-3.142, 0.001, -5.442], [-4.722, 2.728, -5.418], [-0.009, -0.005, -5.425], [-1.578, 2.722, -5.426], [-3.149, 5.452, -5.433], [-6.29, -3.632, -4.758], [-1.575, 4.539, -4.756], [-4.71, -0.906, -4.749], [-6.296, 1.815, -4.753], [-1.577, -0.908, -4.75], [-3.147, 1.814, -4.753], [-4.715, 4.542, -4.747], [-6.291, -3.632, -2.798], [-1.573, 4.54, -2.798], [-4.718, -0.908, -2.798], [-6.291, 1.816, -2.798], [-1.573, -0.908, -2.798], [-3.145, 1.816, -2.798], [-4.718, 4.54, -2.798], [-4.718, -2.724, -2.226], [-6.291, 0.0, -2.226], [-3.145, 0.0, -2.226], [-4.718, 2.724, -2.226], [0.0, 0.0, -2.226], [-1.573, 2.724, -2.226], [-3.145, 5.448, -2.226], [-4.718, -2.724, -0.334], [-6.291, 0.0, -0.334], [-3.145, 0.0, -0.334], [-4.718, 2.724, -0.334], [0.0, 0.0, -0.334], [-1.573, 2.724, -0.334], [-3.145, 5.448, -0.334], [-6.291, -3.632, 0.334], [-1.573, 4.54, 0.334], [-4.718, -0.908, 0.334], [-6.291, 1.816, 0.334], [-1.573, -0.908, 0.334], [-3.145, 1.816, 0.334], [-4.718, 4.54, 0.334], [-6.291, -3.632, 2.3], [-1.573, 4.54, 2.3], [-4.718, -0.908, 2.3], [-6.291, 1.816, 2.3], [-1.573, -0.908, 2.3], [-3.145, 1.816, 2.3], [-4.718, 4.54, 2.3], [-4.718, -2.724, 2.872], [-6.291, 0.0, 2.872], [-3.145, 0.0, 2.872], [-4.718, 2.724, 2.872], [0.0, 0.0, 2.872], [-1.573, 2.724, 2.872], [-3.145, 5.448, 2.872], [-4.718, -2.719, 4.758], [-6.287, -0.002, 4.759], [-3.15, 0.003, 4.752], [-4.721, 2.715, 4.756], [0.0, -0.001, 4.754], [-1.579, 2.718, 4.762], [-3.142, 5.457, 4.76], [-6.288, -3.636, 5.428], [-1.569, 4.538, 5.425], [-4.711, -0.901, 5.444], [-6.298, 1.814, 5.44], [-1.58, -0.888, 5.435], [-3.153, 1.806, 5.447], [-4.716, 4.532, 5.413], [-4.709, 4.524, 7.354], [-1.571, 4.536, 7.377], [-1.588, -0.868, 7.385], [-3.159, 1.8, 7.408], [-6.305, 1.808, 7.394], [-6.282, -3.637, 7.378], [-4.708, -0.901, 7.403], [-3.153, 5.481, 7.9], [-1.574, 2.706, 7.939], [-6.289, -0.006, 7.983], [-4.696, -2.73, 7.931], [-4.734, 2.716, 7.976], [-3.155, 0.001, 8.065], [-0.004, 0.0, 8.005], [-3.161, 5.562, 9.741], [-1.565, 2.687, 9.816], [-6.305, -0.032, 9.875], [-4.749, 2.712, 9.866], [-4.64, -2.754, 9.795], [0.0, 0.012, 9.9], [-3.194, 0.017, 10.032], [-4.78, -1.004, 10.631], [-1.689, 4.531, 10.401], [-4.619, 4.538, 10.497], [-6.238, -3.567, 10.511], [-3.155, 1.896, 10.596], [-6.296, 1.783, 10.658], [-1.567, -0.878, 10.706], [-3.059, 4.254, 12.626], [-7.045, -0.636, 12.676], [-6.03, -4.692, 12.778], [-3.209, -2.284, 13.078], [-4.02, 2.083, 13.206], [-5.49, -2.395, 12.909], [-6.39, 1.525, 13.235], [-2.888, 7.171, 13.274], [-4.159, -0.144, 14.084], [-5.177, 3.912, 14.317], [-6.939, -0.759, 14.971], [-6.184, -4.877, 15.08], [-2.95, 4.259, 15.276], [-2.188, 0.231, 15.296], [-6.138, 1.488, 15.696], [-5.381, -2.552, 15.493], [-3.768, 2.02, 15.918], [-3.02, -2.079, 15.928], [-1.196, 2.494, 16.644], [-2.001, 6.506, 16.655], [-5.846, 3.713, 16.967], [-5.038, -0.396, 16.906], [-3.207, 4.173, 17.688], [-2.425, 0.09, 17.679], [-0.866, 4.651, 17.921], [-0.105, 0.57, 17.946], [-4.017, 1.922, 18.339], [-3.246, -2.171, 18.33], [-6.328, 1.491, 18.632], [-5.552, -2.607, 18.647], [-1.891, 2.3, 19.35], [-2.69, 6.398, 19.334], [-5.148, 3.826, 19.649], [-4.366, -0.24, 19.62], [-6.988, -0.748, 20.344], [-6.204, -4.86, 20.388], [-3.012, 4.217, 20.622], [-2.247, 0.154, 20.613], [-6.159, 1.496, 21.094], [-5.393, -2.586, 21.039], [-3.841, 1.965, 21.281], [-3.068, -2.118, 21.271], [-1.206, 2.485, 22.09], [-2.041, 6.526, 22.01], [-5.806, 3.773, 22.357], [-5.023, -0.491, 22.337], [-3.237, 4.184, 22.999], [-2.466, 0.043, 23.01], [-0.881, 4.617, 23.309], [-0.102, 0.576, 23.117]]}}, {"contact_face": "(001)", "contact_strains_percent": [5.3, 3.2], "area_angstrom2": 68.5, "formula": "Al32Ga40Ir42N72Si26", "electron_barrier_eV": 1.78, "hole_barrier_eV": 2.41, "interface_energy_J_per_m2": 1.59, "rough_electron_barrier_at_the_opposite_face_eV": 1.58, "k_mesh": [6, 2, 1], "largest_force_eV_per_angstrom": 0.083, "relaxation_settled": true, "thickest_mixed_layer_angstrom": 0.0, "contact_atoms": 68, "contact_atoms_over_3.6_angstrom_from_the_semiconductors": 47, "structure_from_the_learned_potential": {"lattice_angstrom": [[0.0, 5.448, 0.0], [-12.582, 0.0, 0.0], [-4.498, 1.509, 37.537]], "species": ["Ir", "Ir", "Ir", "Ir", "Ir", "Ir", "Si", "Si", "Ir", "Ir", "Si", "Ir", "Ir", "Si", "Si", "Si", "Si", "N", "N", "N", "N", "N", "N", "N", "N", "Ga", "Ga", "Ga", "Ga", "Ga", "Ga", "Ga", "Ga", "N", "N", "N", "N", "N", "N", "N", "N", "Al", "Al", "Al", "Al", "Al", "Al", "Al", "Al", "N", "N", "N", "N", "N", "N", "N", "N", "Ga", "Ga", "Ga", "Ga", "Ga", "Ga", "Ga", "Ga", "N", "N", "N", "N", "N", "N", "N", "N", "Al", "Al", "Al", "Al", "Al", "Al", "Al", "Al", "N", "N", "N", "N", "N", "N", "N", "N", "Ga", "Ga", "Ga", "Ga", "Ga", "Ga", "Ga", "Ga", "N", "N", "N", "N", "N", "N", "N", "N", "Al", "Al", "Al", "Al", "Al", "Al", "Al", "Al", "N", "N", "N", "N", "N", "N", "N", "N", "Ga", "Ga", "Ga", "Ga", "Ga", "Ga", "Ga", "Ga", "Al", "N", "N", "N", "N", "N", "N", "N", "N", "Al", "Al", "Al", "Al", "Al", "Al", "Al", "N", "N", "N", "N", "N", "N", "N", "Ga", "Ga", "Ga", "Ga", "N", "Ga", "Ga", "Ga", "Ga", "Si", "Ir", "Ir", "Si", "Si", "Si", "Ir", "Ir", "Ir", "Ir", "Ir", "Ir", "Si", "Si", "Si", "Ir", "Ir", "Ir", "Ir", "Ir", "Ir", "Si", "Si", "Si", "Ir", "Ir", "Ir", "Ir", "Ir", "Ir", "Si", "Si", "Si", "Ir", "Ir", "Ir", "Ir", "Ir", "Ir", "Si", "Si", "Si", "Ir", "Ir", "Ir", "Ir", "Ir", "Ir", "Si", "Si", "Si"], "cartesian_positions_angstrom": [[-3.822, 1.225, -14.973], [-8.029, 1.146, -15.03], [-12.396, 1.266, -14.87], [-4.055, 4.026, -14.075], [-8.091, 4.126, -14.072], [-11.76, 4.35, -13.606], [-1.561, 4.49, -13.939], [-6.061, 5.286, -13.511], [-6.008, 2.2, -13.559], [-9.963, 2.131, -13.51], [-9.659, 5.364, -12.682], [-1.27, 2.56, -12.538], [-2.889, 0.338, -12.485], [-7.962, 2.566, -12.346], [-12.991, 0.353, -12.205], [-4.043, 2.472, -12.291], [-11.571, 2.679, -12.039], [-9.497, 5.398, -10.782], [-7.888, 2.688, -10.604], [-12.628, 0.068, -10.475], [-4.591, 2.717, -10.6], [-1.56, 2.744, -10.403], [-6.275, 5.413, -10.618], [-3.102, 0.03, -10.435], [-11.116, 2.724, -10.372], [-9.467, 1.762, -9.933], [-7.836, 4.57, -10.002], [-6.225, 1.751, -9.995], [-1.601, 4.529, -9.772], [-11.026, 4.593, -9.861], [-4.729, 4.565, -9.944], [-3.1, 1.814, -9.734], [-0.091, 1.821, -9.635], [-9.439, 1.796, -7.98], [-7.887, 4.539, -8.007], [-6.279, 1.828, -8.0], [-11.009, 4.554, -7.92], [-1.562, 4.536, -7.833], [-4.71, 4.532, -7.944], [-3.142, 1.82, -7.822], [-0.004, 1.809, -7.761], [-6.293, 0.002, -7.396], [-7.852, 2.725, -7.395], [-9.42, 5.444, -7.336], [-10.983, 2.728, -7.306], [-3.163, 5.436, -7.286], [-4.738, 2.736, -7.324], [0.003, 5.43, -7.244], [-1.587, 2.732, -7.219], [-9.43, 0.003, -5.453], [-10.99, 2.729, -5.431], [-6.301, 5.451, -5.484], [-7.864, 2.726, -5.489], [-3.157, 5.444, -5.41], [-4.735, 2.726, -5.437], [0.009, -0.009, -5.386], [-1.577, 2.725, -5.367], [-10.991, 4.54, -4.742], [-12.569, 1.82, -4.742], [-7.856, 4.536, -4.775], [-9.419, 1.817, -4.762], [-4.738, 4.541, -4.76], [-6.302, 1.811, -4.772], [-1.581, 4.547, -4.73], [-3.166, 1.816, -4.744], [-11.009, 4.54, -2.798], [-12.582, 1.816, -2.798], [-7.864, 4.54, -2.798], [-9.436, 1.816, -2.798], [-4.718, 4.54, -2.798], [-6.291, 1.816, -2.798], [-1.573, 4.54, -2.798], [-3.145, 1.816, -2.798], [-9.436, 0.0, -2.226], [-11.009, 2.724, -2.226], [-6.291, 5.448, -2.226], [-7.864, 2.724, -2.226], [-3.145, 5.448, -2.226], [-4.718, 2.724, -2.226], [0.0, 0.0, -2.226], [-1.573, 2.724, -2.226], [-9.436, 0.0, -0.334], [-11.009, 2.724, -0.334], [-6.291, 5.448, -0.334], [-7.864, 2.724, -0.334], [-3.145, 5.448, -0.334], [-4.718, 2.724, -0.334], [0.0, 0.0, -0.334], [-1.573, 2.724, -0.334], [-11.009, 4.54, 0.334], [-12.582, 1.816, 0.334], [-7.864, 4.54, 0.334], [-9.436, 1.816, 0.334], [-4.718, 4.54, 0.334], [-6.291, 1.816, 0.334], [-1.573, 4.54, 0.334], [-3.145, 1.816, 0.334], [-11.009, 4.54, 2.3], [-12.582, 1.816, 2.3], [-7.864, 4.54, 2.3], [-9.436, 1.816, 2.3], [-4.718, 4.54, 2.3], [-6.291, 1.816, 2.3], [-1.573, 4.54, 2.3], [-3.145, 1.816, 2.3], [-9.436, 0.0, 2.872], [-11.009, 2.724, 2.872], [-6.291, 5.448, 2.872], [-7.864, 2.724, 2.872], [-3.145, 5.448, 2.872], [-4.718, 2.724, 2.872], [0.0, 0.0, 2.872], [-1.573, 2.724, 2.872], [-9.416, -0.002, 4.769], [-11.003, 2.723, 4.758], [-6.289, 5.45, 4.784], [-7.843, 2.73, 4.787], [-3.167, 5.447, 4.776], [-4.733, 2.729, 4.793], [-0.006, -0.001, 4.747], [-1.588, 2.723, 4.762], [-11.008, 4.551, 5.382], [-12.587, 1.816, 5.384], [-7.846, 4.544, 5.459], [-9.421, 1.82, 5.405], [-4.732, 4.542, 5.469], [-6.288, 1.8, 5.472], [-1.581, 4.546, 5.399], [-3.16, 1.816, 5.429], [-6.289, 5.426, 8.129], [-1.573, 4.549, 7.35], [-11.013, 4.558, 7.327], [-3.158, 1.815, 7.404], [-0.003, 1.817, 7.334], [-7.844, 4.546, 7.463], [-9.419, 1.825, 7.366], [-4.736, 4.541, 7.476], [-6.288, 1.779, 7.486], [-1.567, 2.738, 7.886], [-11.01, 2.743, 7.839], [-12.583, 5.454, 7.906], [-7.86, 2.72, 7.975], [-4.721, 2.718, 8.003], [-3.127, -0.009, 7.964], [-9.459, 0.008, 7.92], [-1.535, 2.747, 9.763], [-11.022, 2.764, 9.7], [0.006, 0.041, 9.808], [-7.882, 2.726, 9.883], [-4.708, 2.699, 9.913], [-3.034, 5.434, 9.85], [-9.553, 5.48, 9.798], [-6.311, 1.965, 10.661], [0.032, 1.862, 10.387], [-9.506, 1.82, 10.436], [-3.073, 1.776, 10.461], [-6.345, 0.007, 10.197], [-1.441, 4.555, 10.643], [-11.096, 4.559, 10.578], [-4.224, 4.331, 10.822], [-8.245, 4.445, 10.666], [-6.312, 5.171, 11.965], [-10.693, 2.933, 12.428], [-2.102, 2.981, 12.505], [-12.677, 1.655, 13.089], [-4.005, 1.68, 13.103], [-8.75, 1.676, 13.046], [-12.68, 4.759, 13.28], [-4.417, 4.762, 13.259], [-8.305, 4.755, 13.164], [-6.378, 1.403, 13.617], [-10.569, 0.92, 14.416], [-2.166, 0.947, 14.462], [-6.379, 3.796, 14.308], [-10.603, 4.006, 14.492], [-2.133, 4.034, 14.583], [-12.651, 2.648, 15.29], [-8.448, 2.709, 15.16], [-4.305, 2.688, 15.225], [-4.324, 5.444, 15.94], [-8.339, 5.465, 15.859], [-12.662, 5.334, 15.995], [-2.188, 1.225, 16.794], [-6.342, 1.24, 16.537], [-10.559, 1.252, 16.731], [-2.204, 3.646, 16.934], [-6.369, 3.682, 16.764], [-10.507, 3.656, 16.854], [-4.267, 1.962, 17.998], [-8.449, 1.957, 17.929], [-12.665, 1.896, 18.016], [-4.306, 4.392, 18.137], [-8.422, 4.41, 18.06], [-12.654, 4.326, 18.165], [-2.204, 0.238, 18.962], [-6.36, 0.237, 18.794], [-10.537, 0.2, 18.856], [-2.195, 2.97, 19.636], [-6.353, 2.987, 19.529], [-10.545, 2.926, 19.557], [-4.289, 1.71, 20.461], [-8.504, 1.691, 20.355], [-12.685, 1.625, 20.404], [-4.314, 4.709, 20.538], [-8.458, 4.657, 20.464], [-12.691, 4.676, 20.544], [-2.196, 1.002, 21.682], [-6.446, 0.938, 21.421], [-10.527, 0.878, 21.567], [-2.271, 4.042, 21.737], [-6.338, 3.858, 21.798], [-10.535, 3.948, 21.654]]}, "structure_relaxed_in_r2scan": {"lattice_angstrom": [[0.0, 5.448, 0.0], [-12.582, 0.0, 0.0], [-4.612, 1.474, 37.625]], "species": ["Ir", "Ir", "Ir", "Ir", "Ir", "Ir", "Si", "Si", "Ir", "Ir", "Si", "Ir", "Ir", "Si", "Si", "Si", "Si", "N", "N", "N", "N", "N", "N", "N", "N", "Ga", "Ga", "Ga", "Ga", "Ga", "Ga", "Ga", "Ga", "N", "N", "N", "N", "N", "N", "N", "N", "Al", "Al", "Al", "Al", "Al", "Al", "Al", "Al", "N", "N", "N", "N", "N", "N", "N", "N", "Ga", "Ga", "Ga", "Ga", "Ga", "Ga", "Ga", "Ga", "N", "N", "N", "N", "N", "N", "N", "N", "Al", "Al", "Al", "Al", "Al", "Al", "Al", "Al", "N", "N", "N", "N", "N", "N", "N", "N", "Ga", "Ga", "Ga", "Ga", "Ga", "Ga", "Ga", "Ga", "N", "N", "N", "N", "N", "N", "N", "N", "Al", "Al", "Al", "Al", "Al", "Al", "Al", "Al", "N", "N", "N", "N", "N", "N", "N", "N", "Ga", "Ga", "Ga", "Ga", "Ga", "Ga", "Ga", "Ga", "Al", "N", "N", "N", "N", "N", "N", "N", "N", "Al", "Al", "Al", "Al", "Al", "Al", "Al", "N", "N", "N", "N", "N", "N", "N", "Ga", "Ga", "Ga", "Ga", "N", "Ga", "Ga", "Ga", "Ga", "Si", "Ir", "Ir", "Si", "Si", "Si", "Ir", "Ir", "Ir", "Ir", "Ir", "Ir", "Si", "Si", "Si", "Ir", "Ir", "Ir", "Ir", "Ir", "Ir", "Si", "Si", "Si", "Ir", "Ir", "Ir", "Ir", "Ir", "Ir", "Si", "Si", "Si", "Ir", "Ir", "Ir", "Ir", "Ir", "Ir", "Si", "Si", "Si", "Ir", "Ir", "Ir", "Ir", "Ir", "Ir", "Si", "Si", "Si"], "cartesian_positions_angstrom": [[-3.779, 1.258, -15.044], [-7.902, 1.022, -15.192], [-12.435, 1.275, -15.122], [-4.042, 4.024, -14.095], [-8.308, 3.996, -14.012], [-11.701, 4.758, -13.385], [-1.466, 4.674, -14.018], [-6.22, 5.168, -13.754], [-6.018, 2.081, -13.572], [-10.034, 1.594, -13.6], [-9.542, 5.153, -12.412], [-1.216, 2.701, -12.57], [-2.902, 0.401, -12.529], [-8.031, 2.366, -12.409], [-13.097, 0.491, -12.089], [-4.114, 2.49, -12.313], [-11.412, 2.777, -12.221], [-9.451, 5.334, -10.616], [-7.91, 2.618, -10.64], [-12.672, 0.12, -10.395], [-4.592, 2.72, -10.59], [-1.54, 2.8, -10.416], [-6.294, 5.385, -10.498], [-3.128, 0.054, -10.431], [-11.066, 2.721, -10.464], [-9.465, 1.745, -9.908], [-7.811, 4.481, -9.944], [-6.232, 1.739, -10.017], [-1.636, 4.567, -9.757], [-11.073, 4.568, -9.868], [-4.72, 4.561, -9.95], [-3.08, 1.835, -9.766], [-0.05, 1.903, -9.671], [-9.443, 1.791, -7.951], [-7.889, 4.509, -7.953], [-6.279, 1.83, -7.985], [-11.023, 4.546, -7.912], [-1.571, 4.548, -7.81], [-4.698, 4.531, -7.92], [-3.134, 1.828, -7.827], [0.002, 1.833, -7.773], [-6.288, -0.005, -7.415], [-7.847, 2.707, -7.369], [-9.428, 5.429, -7.339], [-10.985, 2.73, -7.297], [-3.166, 5.447, -7.29], [-4.733, 2.736, -7.332], [-0.001, 5.447, -7.264], [-1.586, 2.741, -7.232], [-9.432, -0.002, -5.443], [-10.99, 2.728, -5.416], [-6.298, 5.449, -5.48], [-7.864, 2.716, -5.461], [-3.155, 5.449, -5.402], [-4.73, 2.724, -5.43], [0.009, -0.003, -5.389], [-1.575, 2.727, -5.367], [-10.995, 4.542, -4.748], [-12.571, 1.821, -4.748], [-7.854, 4.534, -4.782], [-9.42, 1.811, -4.761], [-4.737, 4.54, -4.769], [-6.296, 1.805, -4.776], [-1.58, 4.55, -4.741], [-3.163, 1.818, -4.75], [-11.009, 4.54, -2.798], [-12.582, 1.816, -2.798], [-7.864, 4.54, -2.798], [-9.436, 1.816, -2.798], [-4.718, 4.54, -2.798], [-6.291, 1.816, -2.798], [-1.573, 4.54, -2.798], [-3.145, 1.816, -2.798], [-9.436, 0.0, -2.226], [-11.009, 2.724, -2.226], [-6.291, 5.448, -2.226], [-7.864, 2.724, -2.226], [-3.145, 5.448, -2.226], [-4.718, 2.724, -2.226], [0.0, 0.0, -2.226], [-1.573, 2.724, -2.226], [-9.436, 0.0, -0.334], [-11.009, 2.724, -0.334], [-6.291, 5.448, -0.334], [-7.864, 2.724, -0.334], [-3.145, 5.448, -0.334], [-4.718, 2.724, -0.334], [0.0, 0.0, -0.334], [-1.573, 2.724, -0.334], [-11.009, 4.54, 0.334], [-12.582, 1.816, 0.334], [-7.864, 4.54, 0.334], [-9.436, 1.816, 0.334], [-4.718, 4.54, 0.334], [-6.291, 1.816, 0.334], [-1.573, 4.54, 0.334], [-3.145, 1.816, 0.334], [-11.009, 4.54, 2.3], [-12.582, 1.816, 2.3], [-7.864, 4.54, 2.3], [-9.436, 1.816, 2.3], [-4.718, 4.54, 2.3], [-6.291, 1.816, 2.3], [-1.573, 4.54, 2.3], [-3.145, 1.816, 2.3], [-9.436, 0.0, 2.872], [-11.009, 2.724, 2.872], [-6.291, 5.448, 2.872], [-7.864, 2.724, 2.872], [-3.145, 5.448, 2.872], [-4.718, 2.724, 2.872], [0.0, 0.0, 2.872], [-1.573, 2.724, 2.872], [-9.411, -0.004, 4.76], [-11.0, 2.72, 4.749], [-6.286, 5.451, 4.781], [-7.838, 2.732, 4.78], [-3.168, 5.446, 4.771], [-4.731, 2.73, 4.79], [-0.007, -0.005, 4.737], [-1.591, 2.722, 4.754], [-11.005, 4.55, 5.377], [-12.589, 1.813, 5.377], [-7.842, 4.544, 5.468], [-9.415, 1.817, 5.403], [-4.733, 4.542, 5.483], [-6.285, 1.799, 5.483], [-1.584, 4.544, 5.401], [-3.161, 1.813, 5.44], [-6.289, 5.429, 8.163], [-1.574, 4.547, 7.341], [-11.012, 4.558, 7.307], [-3.158, 1.811, 7.407], [-0.005, 1.815, 7.308], [-7.845, 4.548, 7.459], [-9.414, 1.823, 7.35], [-4.734, 4.541, 7.482], [-6.287, 1.779, 7.48], [-1.561, 2.735, 7.893], [-11.012, 2.739, 7.824], [-12.58, 5.456, 7.904], [-7.858, 2.719, 7.991], [-4.724, 2.717, 8.03], [-3.122, -0.015, 7.992], [-9.463, 0.009, 7.928], [-1.514, 2.743, 9.754], [-11.025, 2.76, 9.66], [0.021, 0.042, 9.784], [-7.883, 2.728, 9.885], [-4.707, 2.689, 9.926], [-3.012, 5.42, 9.877], [-9.565, 5.488, 9.798], [-6.32, 1.982, 10.732], [0.051, 1.851, 10.427], [-9.519, 1.838, 10.446], [-3.055, 1.772, 10.466], [-6.375, 0.007, 10.197], [-1.397, 4.535, 10.657], [-11.094, 4.525, 10.554], [-4.157, 4.287, 10.884], [-8.247, 4.457, 10.657], [-6.317, 5.164, 11.966], [-10.688, 2.929, 12.447], [-2.184, 2.957, 12.512], [-12.713, 1.635, 13.036], [-4.04, 1.639, 13.125], [-8.79, 1.612, 13.048], [-12.727, 4.728, 13.181], [-4.454, 4.766, 13.281], [-8.319, 4.742, 13.143], [-6.408, 1.44, 13.588], [-10.638, 0.898, 14.407], [-2.163, 0.935, 14.445], [-6.418, 3.811, 14.345], [-10.677, 4.012, 14.504], [-2.121, 4.041, 14.592], [-12.68, 2.628, 15.259], [-8.53, 2.689, 15.13], [-4.292, 2.67, 15.218], [-4.323, 5.432, 15.952], [-8.391, 5.45, 15.856], [-12.709, 5.323, 16.013], [-2.216, 1.24, 16.788], [-6.375, 1.233, 16.541], [-10.576, 1.271, 16.723], [-2.255, 3.647, 16.934], [-6.395, 3.639, 16.744], [-10.532, 3.66, 16.85], [-4.289, 1.906, 18.017], [-8.492, 1.937, 17.933], [-12.69, 1.937, 17.991], [-4.341, 4.31, 18.118], [-8.462, 4.357, 18.041], [-12.687, 4.318, 18.202], [-2.145, 0.222, 18.982], [-6.407, 0.207, 18.761], [-10.63, 0.19, 18.852], [-2.239, 2.963, 19.69], [-6.375, 2.968, 19.539], [-10.62, 2.922, 19.581], [-4.322, 1.645, 20.417], [-8.481, 1.687, 20.315], [-12.716, 1.526, 20.345], [-4.32, 4.704, 20.462], [-8.481, 4.605, 20.413], [-12.699, 4.614, 20.606], [-2.219, 1.005, 21.711], [-6.492, 0.902, 21.415], [-10.392, 0.9, 21.518], [-2.319, 4.074, 21.836], [-6.428, 3.933, 21.798], [-10.508, 3.964, 21.726]]}}], "notes_on_the_results": {"notes": ["the search could add or remove atoms at the chemical potentials given, as if from a reservoir, and the interface energy includes what that gained; had the two crystals been their only source, with pure elements left over or the alloy's proportions shifted, the same cells would give 1.95 J/m², or less if those elements reacted in turn"]}, "run_times": ["structure search with the learned potential PET-MAD, 2 runs (193 to 212 atoms): 894 to 1,015 s each on 16 vCPUs (AMD EPYC).", "r²SCAN relaxation in our DFT code, 2 runs (193 to 212 atoms): 552 to 1,295 s each on 16 vCPUs (AMD EPYC).", "r²SCAN single point in our DFT code (193 atoms): 1,239 s on 16 vCPUs (AMD EPYC).", "r²SCAN single point in our DFT code (212 atoms): 259 s on 16 vCPUs (AMD EPYC)."]}